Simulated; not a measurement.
{"formula": "Tl6Si2O7", "space_group": "P-3", "property": "Bader charges", "method": {"name": "r²SCAN, with Bader's analysis of the density", "program": "our DFT code", "known_error": "In our tests on over 100 crystals, our DFT code's and VASP's mean charges of an element differed by 0.01 e in the median, and by about 0.3 e at most, in perchlorates, where our DFT code's match a calculation with all the electrons."}, "notes": ["Sites are numbered by element in the order of the structure's list, and are given only where an element's atoms differ by 0.05 e or more.", "A Bader charge is not an oxidation state: in a salt it's usually smaller, and in an alloy it also counts how the atoms share the space.", "Our own script averages the atoms' charges, and gives any maximum of the density on a bond between two like atoms of a non-metal or metalloid to those atoms.", "The values leave out spin–orbit coupling.", "The remaining notes are on the crystal's structure and ground state.", "The gap in r²SCAN is typically 20 to 30% too narrow, by our tests."], "values": {"mean_charges_e": {"Tl": 0.69, "Si": 3.3, "O": -1.54}, "charges_of_unlike_sites_e": {"O1": -1.7, "O2": -1.51, "O3": -1.51}, "mean_basin_volumes_Å3": {"Tl": 32.6, "Si": 2.9, "O": 15.7}}, "structure": {"cell": {"a": 9.735, "c": 7.924}, "sites": [["Tl", "6g", 0.0366, 0.3525, 0.1317], ["Tl", "6g", 0.0527, 0.3597, 0.6204], ["Si", "2d", "1/3", "2/3", 0.3333], ["Si", "2d", "1/3", "2/3", 0.9156], ["O", "2d", "1/3", "2/3", 0.1243], ["O", "6g", 0.1489, 0.5549, 0.3887], ["O", "6g", 0.1496, 0.5522, 0.8593]], "relaxed_in": "r²SCAN", "starting_structure": "a calculated one from the Materials Project"}, "ground_state": {"method": "r²SCAN", "program": "our DFT code", "energy_above_hull_meV_per_atom": 0, "magnetic_order": "none"}, "notes_on_the_results": {"notes": ["The basins leave out 4% of the cell, where the density is under 0.001 electrons per bohr³."]}, "run_times": {"this_property": ["Our DFT code, r²SCAN single point with Bader charges (30 atoms, 80 k-points): 21 s on 16 vCPUs (AMD EPYC)."]}}